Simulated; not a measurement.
{"formula": "Y2O3", "space_group": "Pnma", "property": "point defect", "of": {"defect": "La on Y's site", "site": ["Y", "4c", 0.1822, 0.25, 0.198]}, "method": {"name": "HSE06 supercell at one k-point, with the atoms held where r²SCAN left them after a search in PBEsol, and corrected for its size", "program": "VASP 6.6.1, with our DFT code for the band gap and the permittivities, and pydefect 0.10.1 for the correction", "known_error": "This sort of defect wasn't checked systematically, but donors' levels deeper than 0.1 eV were 0.3 eV from measured ones on average, and anion vacancies' 0.5 eV."}, "notes": ["Where La has a partly filled d or f shell, its levels are less sure, since its structures and spins come from semilocal functionals, and a hybrid too can misplace such a shell.", "An electron that might trap itself beside it wasn't sought. This La has no valence electron left to give once the defect's charge is 0, so at +2 the further holes are on the host's atoms. Only the nearest neighbours are listed, so longer bonds may be left out.", "The remaining notes are on the crystal's structure and ground state.", "The gap in r²SCAN is typically 20 to 30% too narrow, by our tests."], "caution": "Some of these results are doubtful; see the notes after them.", "structure": {"cell": {"a": 5.975, "b": 3.315, "c": 12.926}, "sites": [["Y", "4c", 0.1822, 0.25, 0.198], ["Y", "4c", 0.2594, 0.25, 0.9492], ["O", "4c", 0.0255, 0.25, 0.3916], ["O", "4c", 0.1287, 0.25, 0.7806], ["O", "4c", 0.3614, 0.25, 0.5631]], "relaxed_in": "r²SCAN", "starting_structure": "a calculated one from the Materials Cloud three-dimensional crystals database, as copied in the data set Massive Atomic Diversity"}, "values": {"host_band_gap_eV": 4.28, "stable_charges": null, "transition_levels": [{"charges": "+2/0", "above_valence_band_eV": null, "below_conduction_band_eV": null}]}, "ground_state": {"method": "r²SCAN", "program": "our DFT code", "energy_above_hull_meV_per_atom": 101, "magnetic_order": "none"}, "notes_on_the_results": {"notes": ["Charges from +2 to −2 were calculated, in a supercell of 120 atoms whose images lie 11.6 Å apart. There, at one mean-value k-point, away from Γ, VASP relaxed 17 defect structures with PBEsol, and then, with r²SCAN, the best at each charge that the defect held. A relaxation stops, often at its first step in the second functional, once it is predicted to gain under 4 meV more in the first or 8 meV in the second, and that gain is counted. One that runs out of steps may have up to 50 meV left. The size correction (after Kumagai and Oba) uses a static permittivity of 20 to 31 by axis. Of two sites it is on the one that is lowest at a charge of 0, by 0.34 eV in PBEsol. Its other charges were started only there, and on another site its levels may differ.", "VASP then ran HSE06 on three of the defect's structures and on the perfect cell, with the atoms held. Those are the states that were stable in r²SCAN or might become so, with any other spin that lay lowest in PBEsol but that neither of the two could hold, and the hybrid hasn't tested any other charge. The valence-band top is the perfect cell's highest level, moved by r²SCAN's step from its k-point to the true top, and the gap of 4.3 eV is HSE06's by our DFT code.", "The study in r²SCAN has these doubts. A hole traps itself beside it by 0.55 eV, and in the perfect crystal by 0.57 eV, so the defect hardly binds it, and the energy and levels at a charge of +1 aren't counted. Whether a charge more positive than 0 is stable isn't known, since that turns on an energy that this method can't give. The hybrid ran only on its structures, so a level beside a charge of +1 isn't settled here either.", "As the Fermi level rises through the gap, the defect's charge seems to go from +2 to 0. (+2/0) isn't settled, and came out 0.58 eV above the valence-band top and 3.69 eV below the conduction-band bottom. It takes more than one electron at once (negative U), and there the charge +1 lies 0.28 eV higher. No negative state was found to be stable in the gap.", "Counting from the valence-band top, the study from r²SCAN's energies, in the same gap, has (+2/+1) at 0.47 eV; (+1/0) at 0.55 eV. That study's energy at a charge of +1 isn't plain r²SCAN's, whose self-interaction tends to spread a carrier. The trapped hole's energy is taken from its orbital, as calculated in the same structure without that carrier. Not all of that study's levels are settled.", "At a charge of 0, it has 8 O at 2.40 to 2.66 Å, where Y had 8 O at 2.27 to 2.67 Å. At a charge of +2, it has 8 O at 2.38 to 2.66 Å, where Y had 8 O at 2.27 to 2.67 Å, and two O have formed a bond of 1.52 Å.", "At a charge of +2, HSE06 leaves a force of 1.1 eV/Å, net of any in the perfect cell, on an atom, so that state might gain up to some tenths of an eV by relaxing. With self-interaction taken out, the study in r²SCAN traps a hole 0.55 eV from the valence-band top, at a charge of +1. Methods can differ by half an eV or more on such a carrier, even on one structure.", "HSE06 often makes so wide a gap too narrow, by a few tenths of an eV or, in the widest, by over 2 eV, so levels may lie further from one edge or both than is given, and one just inside the true gap may be missed.", "The remaining notes are on the crystal's structure and ground state.", "The crystal lies 101 meV per atom above another structure of this formula, a measured one (COD 1513300) in space group Ia-3."]}, "run_times": {"this_property": ["Our DFT code, r²SCAN single point (20 atoms, 36 k-points): 11 s on 4 vCPUs (AMD EPYC).", "Our DFT code, HSE06 single point with band energies (20 atoms, 24 k-points, bands at 2 k-points): 54 s on 16 vCPUs (AMD EPYC).", "Our DFT code, r²SCAN single point with band energies (20 atoms, 135 k-points, bands at 4 k-points): 18 s on 4 vCPUs (AMD EPYC).", "Our DFT code, r²SCAN DFPT Γ-point phonons, permittivity and Born charges with their ground state (20 atoms, 36 k-points, further k-points of its own for the field's response): 48 s on 16 vCPUs (AMD EPYC).", "pydefect, finite-size charge corrections, 24 runs: 2 to 6 s each on 4 vCPUs (AMD EPYC), summing to 70 s.", "Its runs, timed or not, include those on the perfect crystal, and the semilocal search for the defect's structures."]}}